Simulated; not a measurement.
{"formula": "Ti5Al", "space_group": "Cmmm", "property": "relaxed structure and formation energy", "method": {"name": "r²SCAN", "program": "dft", "known_error": "On alloys and other crystals with few anions or none in our tests, it missed measured formation enthalpies by 0.05 eV per atom and volumes by 1.5% on average. Its competing phases and elements may have used any of our builds. Put on one zero, their energies agreed within 0.13 meV per atom in nine of ten, but about one magnetic run in fifty ended in another state."}, "notes": ["A learned potential took the relaxation's first steps, and DFT finished it. No distortion of lower symmetry was looked for, except any that an order of spins or orbitals brings, so the crystal may be unstable against one.", "The hull is built from a list of measured and predicted phases of these elements, in the same method. Most of those were relaxed by a learned potential and then loosely by DFT, which in a few left the potential's cell as it was.", "In our tests the cohesive energies of 22 transition metals missed by 0.4 eV per atom on average, and a compound carries its elements' errors in proportion.", "The states at the Fermi level are averaged over about 0.1 eV.", "A label such as Ti1 counts that element's sites, in the structure's order.", "The formation energy is relative to ω-Ti (lower in r²SCAN than its usual form) and fcc Al."], "caution": "Some of these results are doubtful; see the notes after them.", "structure": {"cell": {"a": 4.081, "b": 12.287, "c": 4.063}, "sites": [["Ti", "2a", 0, 0, 0], ["Ti", "4i", 0, 0.332, 0], ["Ti", "4j", 0, 0.1669, 0.5], ["Al", "2c", 0.5, 0, 0.5]], "relaxed_in": "r²SCAN", "before_relaxation": {"source": "a calculated one from the Alexandria database", "space_group": "Cmmm", "cell": {"a": 4.07, "b": 12.243, "c": 4.056}, "sites": [["Ti", "2a", 0, 0, 0], ["Ti", "4i", 0, 0.3339, 0], ["Ti", "4j", 0, 0.1653, 0.5], ["Al", "2c", 0.5, 0, 0.5]]}}, "values": {"formation_energy_eV_per_atom": -0.159, "energy_above_hull_meV_per_atom": 38, "cohesive_energy_eV_per_atom": 4.66, "band_gap_eV": 0.0, "states_at_fermi_level_per_eV_per_atom": 0.8, "unenhanced_sommerfeld_coefficient_mJ_per_K2_per_mol_of_atoms": 1.88, "density_g_per_cm3": 4.34, "volume_Å3_per_atom": 16.98, "magnetic_order": "antiferromagnetic", "kind_of_order_is_decided_in_this_method": true, "net_moment_μB_per_formula_unit": 0.0, "dimensions_of_bonding": 3, "is_polar": false, "nearest_neighbours_Å": {"Ti–Ti": 2.87, "Ti–Al": 2.88}, "neighbours": {"Ti1": "4 Al at 2.88 Å and 8 Ti (4 at 2.89 and 4 at 2.90 Å) [cuboctahedron]", "Ti2": "10 Ti (4 at 2.87, 4 at 2.88 and 2 at 2.90 Å) and 2 Al at 2.90 Å [cuboctahedron]", "Ti3": "10 Ti (2 at 2.87, 4 at 2.88 and 4 at 2.89 Å) and 2 Al at 2.89 Å [cuboctahedron]", "Al": "12 Ti (4 at 2.88, 4 at 2.89 and 4 at 2.90 Å) [cuboctahedron]"}, "lowest_mixture_of_other_formulas": [{"formula": "Ti3Al", "space_group": "P6_3/mmc", "share_of_atoms": 0.667, "formation_energy_eV_per_atom": -0.296, "structure_is_from": "the Materials Project"}, {"formula": "Ti", "share_of_atoms": 0.333}], "energy_above_that_mixture_meV_per_atom": 38}, "notes_on_the_results": {"notes": ["Another structure of this formula, one from OQMD in space group P-62m, lies 1 meV per atom below the crystal, which counts as a tie, and has nearly the same volume.", "Only some starts reach its moments, and DFT often gives such a metal moments that the real one lacks, so this one's may not be real."]}, "run_times": {"relaxation_and_ground_state": ["The learned potential PET-MAD, first guess at the structure, which DFT may not use (6 atoms): 11 s on 4 vCPUs (AMD EPYC).", "r²SCAN single point, 15 runs: from 7 s (6 atoms, 288 k-points, light settings) to 46 s (12 atoms, 144 k-points, spin-polarised, light settings) on 4 vCPUs (Intel Xeon), summing to 5.2 min.", "r²SCAN single point, 4 runs (spin-polarised): from 10 s (12 atoms, 144 k-points, light settings) to 39 s (24 atoms, 72 k-points, light settings) on 16 vCPUs, summing to 74 s.", "r²SCAN relaxation, 5 runs (spin-polarised, 6 steps): from 11 s (6 atoms, 378 k-points) to 51 s (12 atoms, 189 k-points) on 16 vCPUs, summing to 2.2 min.", "r²SCAN single point with band energies (12 atoms, 432 k-points, bands at 193 k-points, spin-polarised): 26 s on 16 vCPUs (AMD EPYC).", "Together these used 83 vCPU-minutes."]}}